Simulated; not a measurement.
{"formula": "VMoPd4", "space_group": "P4/mmm", "property": "Bader charges", "method": {"name": "r²SCAN, with Bader's analysis of the density", "program": "our DFT code", "known_error": "In our tests on over 100 crystals, our DFT code's and VASP's mean charges of an element differed by 0.01 e in the median, and by about 0.3 e at most, in perchlorates, where our DFT code's match a calculation with all the electrons."}, "notes": ["Sites are numbered by element in the order of the structure's list, and are given only where an element's atoms differ by 0.05 e or more.", "A Bader charge is not an oxidation state: in a salt it's usually smaller, and in an alloy it also counts how the atoms share the space.", "Our own script averages the atoms' charges, and gives any maximum of the density on a bond between two like atoms of a non-metal or metalloid to those atoms.", "Electrons between the atoms, as in an electride, count as an atom's unless the density has a maximum there.", "The remaining notes are on the crystal's structure and ground state.", "r²SCAN can give a metal moments that are too large, or that the real one lacks, and can choose the wrong order."], "caution": "The crystal's structure or ground state is in some doubt; see the notes after the results.", "structure": {"cell": {"a": 2.75, "c": 11.709}, "sites": [["V", "1a", 0, 0, 0], ["Mo", "1d", 0.5, 0.5, 0.5], ["Pd", "2g", 0, 0, 0.3348], ["Pd", "2h", 0.5, 0.5, 0.1572]], "relaxed_in": "r²SCAN", "starting_structure": "a calculated one from the Alexandria database"}, "values": {"mean_charges_e": {"V": 1.08, "Mo": 0.74, "Pd": -0.45}, "charges_of_unlike_sites_e": {"Pd1": -0.37, "Pd2": -0.54}, "mean_basin_volumes_Å3": {"V": 10.3, "Mo": 13.7, "Pd": 16.1}}, "ground_state": {"method": "r²SCAN", "program": "our DFT code", "energy_above_hull_meV_per_atom": 23, "magnetic_order": "antiferromagnetic"}, "notes_on_the_results": {"notes": ["The remaining notes are on the crystal's structure and ground state.", "In its magnetic order, a distortion strains the crystal by up to 0.3%, which is averaged out in the structure that is given."]}, "run_times": {"this_property": ["Our DFT code, r²SCAN single point with Bader charges (12 atoms, 800 k-points, spin-polarised): 76 s on 16 vCPUs (AMD EPYC)."]}}